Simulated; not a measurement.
{"formula": "Nb2Te3", "space_group": "C2/m", "property": "core-level shift in X-ray photoemission", "of": {"line": "Te 3d", "reference": "NiTe₂, in space group 164"}, "method": {"name": "r²SCAN without spin–orbit coupling, with a core electron lifted to the Fermi level on one atom in a supercell of 30 atoms, and the valence electrons relaxed (ΔSCF). Our own script subtracts the reference crystal's result", "program": "VASP 6.6.1", "known_error": "In our tests on 43 lines of metals it missed the measured shifts by 0.3 eV on average, and Pd's and Pt's in intermetallics were about 0.6 too high."}, "notes": ["The sites of Te are numbered as the structure lists them, and a value without a site is the mean over its atoms.", "A positive shift is a higher binding energy than the reference's. The initial-state part is from the level's depth in the ground state, and the screening part is positive where the hole is screened less well than in the reference. Satellites, vibrations and surfaces are left out.", "The level's depth is from the crystal's own cell, and the screening part from two runs of the supercell with the same settings, with the hole and without. There the hole's atom is a species of its own, and the others may have softer PAW files.", "The reference was calculated at its measured structure."], "structure": {"cell": {"a": 15.147, "b": 3.696, "c": 10.548, "beta": 122.98}, "sites": [["Nb", "4i", 0.1683, 0, 0.3835], ["Nb", "4i", 0.2565, 0, 0.1268], ["Te", "4i", 0.0899, 0, 0.8246], ["Te", "4i", 0.3728, 0, 0.458], ["Te", "4i", 0.376, 0, 0.8478]], "relaxed_in": "r²SCAN+rVV10", "starting_structure": "a calculated one from the Materials Project"}, "values": {"binding_energy_from_the_fermi_level_eV": 572.49, "binding_energy_shift_eV": -0.13, "initial_state_part_eV": -0.59, "screening_part_eV": 0.46, "binding_energy_from_the_fermi_level_by_site_eV": {"Te1": 572.54, "Te2": 572.55, "Te3": 572.38}, "binding_energy_shift_by_site_eV": {"Te1": -0.08, "Te2": -0.07, "Te3": -0.24}, "initial_state_part_by_site_eV": {"Te1": -0.53, "Te2": -0.63, "Te3": -0.62}, "screening_part_by_site_eV": {"Te1": 0.44, "Te2": 0.56, "Te3": 0.38}, "counted_from": "the Fermi level", "reference_counted_from": "the Fermi level"}, "ground_state": {"method": "r²SCAN+rVV10", "program": "our DFT code", "energy_above_hull_meV_per_atom": 19, "magnetic_order": "none"}, "run_times": {"this_property": ["VASP, r²SCAN ground state with its core levels, 2 runs: 87 s (3 atoms, 3,757 k-points) and 6.4 min (10 atoms, 400 k-points) on 16 vCPUs (AMD EPYC).", "VASP, r²SCAN ΔSCF core-level binding energy from a ground state and a core-hole run, 4 runs: from 4.5 min (30 atoms, 36 k-points) to 10 min (54 atoms, 25 k-points) on 16 vCPUs, summing to 27 min.", "Together these used 9.3 vCPU-hours.", "Its runs, timed or not, include those on its reference."]}}